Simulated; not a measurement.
{"subject": "A step of wet etching: the Si–O bond of Si(OSiH₃)(OH)F–OSiH₃, attacked in water by two HF, with 3 further water molecules", "context": "The cluster is a free molecule that stands for one site of SiO₂, with no lattice to hold it. The etchant is met in concentrated HF. Clusters and etchants are crossed systematically, so this needn't be a workable etch, and one step's rate isn't a film's etch rate.", "cluster_smiles": "O[Si:1](F)(O[SiH3])[O:2][SiH3]", "etchant_smiles": "[FH:3].F", "numbered_atoms": "1 is the centre, 2 leaves it, and 3 or an atom like it attacks. Protons on N, O, S and halogens are free to move, so the names are of the starting forms.", "total_charge": 0, "method": {"search": "A learned potential (OrbMol-v2), with a correction for the solvent that we fitted to DFT, searched at random for the complexes, intermediates and saddles, with protons passing directly or by way of the other molecules. It kept only paths on which the named etchant breaks the named bond, though a water may bind the centre too, and which leave the cluster's other bonds whole. So an attack by another of the molecules, on another bond or on a capping group may be faster. Most of that search ran on a quicker network that we taught to copy the potential, which then refined the lowest. All structures are closed shells, so no path by way of radicals, or of the solid's own electrons and holes, was searched.", "structures_and_vibrations": "B3LYP-D4 in PySCF, in a C-PCM continuum of water with SMD's radii (but at least 2 Å for metals), then converged the lowest candidates, followed each saddle downhill to both its ends by relaxations in short steps, and gave the vibrations, by differences of its forces. Its basis is def2-SVP on H to F, and def2-TZVP on heavier atoms without the main groups' f functions, with diffuse functions on N, chalcogens and halogens. Every structure, vibration and energy here is from DFT or beyond. ", "energies": "Final energies are single points by PySCF, in the def2-TZVPD basis with density fitting, in SMD's continuum of water at 25 °C, with SMD18's radii for Br and I and at least 2 Å for each metal. Elements past Kr have def2's scalar-relativistic core potentials, and there is no other relativity, no spin–orbit coupling and no counterpoise correction. The second continuum is C-PCM, with 1.2 times the van der Waals radii (1.32 Å for H, and at least 2.4 Å for metals) and no surface tensions. The values in a vacuum are on the same structures. There most ions with two or more negative charges don't bind their last electrons, which only the basis holds in. CCSD(T) is a composite estimate of its basis limit in a vacuum, with ωB97M-V's solvation energy added: Hartree–Fock in quadruple zeta, MP2's correlation extrapolated from triple and quadruple zeta (both by PySCF), and Psi4's DLPNO-CCSD(T) less its local MP2 in triple zeta, with its normal cut-offs, but for a tight one on pairs and looser ones on triples. The bases are jun-cc-pV(n+d)Z for H, B to F and Al to Cl, cc-pwCVnZ for the d block, and aug-cc-pwCVnZ less its highest diffuse shell for the heavier p block, with core potentials from Cu on. The d block's outer cores and the heavier p block's d shells are correlated, and other cores are frozen. On 14 small reactions of ours, the local approximation was 0.014 eV (0.6% of their mean size) from canonical CCSD(T) on average, and at most 0.04 eV (3%), and bound every complex a little too weakly.", "charges_and_bond_orders": "Charges, Wiberg's bond orders (both in intrinsic atomic orbitals) and frontier levels are ωB97M-V's in SMD. Atoms are numbered by their lines in that point's own structure, and angles are in degrees.", "free_energies": "A free energy adds to each method's energy the zero-point and thermal terms of a rigid rotor and harmonic oscillator, with Grimme's free-rotor entropy for soft modes, at 1 mol/L. Each state is the lowest arrangement that was found for it, with no symmetry number or entropy of conformers, so values are for one bond. Changes of conformer and of hydrogen bonds, the moves of protons away from an intermediate's centre or within the reactants' and products' complexes, and a metal's uptake of water are all taken to be fast.", "barriers_and_rates": "The barrier is the largest rise in free energy along the path, from the separate reactants, their complex, or any intermediate that is reached before that rise's top. B3LYP-D4, with estimated thermal terms, judges which minima off the path are so reached. But where such a minimum seemed deep enough to raise the barrier, and its way in lay within about 30 kJ/mol of that top, ωB97M-V at 25 °C settles it for all methods. Every method's barrier is along the path that is lowest by ωB97M-V, which needn't be its own lowest. Rates are Eyring's, with no tunnelling or recrossing. The continuum is that of pure water at 25 °C at every temperature, which is a rough stand-in for a hot or concentrated bath, and its own entropy is counted in the energy. Bringing molecules together costs a gas's entropy here, so a barrier from the separate reactants probably grows too fast with temperature, by roughly 15 kJ/mol in 100 K, and these rates give no reliable activation energy."}, "known_errors": "These calculations missed their check against measurements, in every method. On 31 measured rates of molecules in water, ωB97M-V's barriers are 13 kJ/mol (17%) off on average, which is over a hundredfold in rate. It orders 49 of 53 clearly different pairs of molecules' rates rightly, but its differences are about as far off as the measured ones are large. Against 19 etch rates of Si, Ge and their compounds, each taken as one site's barrier, it's 27 kJ/mol (30%) off, and orders only 16 of 21 clear pairs rightly, so it doesn't predict selectivities. Its 22 activation energies are 30 kJ/mol (51%) too low on average. No molecule tested an oxidation, fluoride's attack on Si, or any bond of Si or Ge but Si–O, and nothing tested HfO₂, ZrO₂, a low-k film or any III–V compound but AlN. For Si–O bonds, ωB97M-V's barriers are 13 kJ/mol (19%) too high on average for four methylsiloxanes with H₃O⁺ and OH⁻, but 30 (30%) too low against six etch rates of silica. In our own tests, three new searches in place of the one, with an earlier and less thorough way of following them up, moved 102 barriers by 4 kJ/mol (6%) on average, 13 of them by over 10, and by at most 26. Converging and vibrating the structures again in a triple-zeta basis on every atom moved 21 smaller cases' barriers by 1.2 kJ/mol (1.4%) on average, and by at most 4. The forces leave out the grid's response. Adding it, on a finer grid, moved 34 structures' free energies by 0.3 kJ/mol on average (0.4% of a typical barrier), and by at most 3.", "separate_reactants": {"about": "The zero of every level is the cluster alone at 1 mol/L, and the etchant together with its waters at 1 mol/L, each in the continuum. That leaves out the coming together of HF and HF from a dilute bath, whose free energy is +4 kJ/mol by ωB97M-V at 1 mol/L, from three waters round each.", "cluster": {"centre": "Si2", "centre's_charge": 2.02, "centre's_neighbours": [{"atoms": "Si2–O6", "group": "O(Si), which leaves", "length_ang": 1.603, "bond_order": 0.75, "charge": -1.02, "hydrogen_bonds_accepted": 0}, {"atoms": "Si2–O1", "group": "OH", "length_ang": 1.622, "bond_order": 0.77, "charge": -0.91, "hydrogen_bonds_accepted": 0, "angle_from_the_leaving_atom": 109}, {"atoms": "Si2–F3", "group": "F", "length_ang": 1.608, "bond_order": 0.62, "charge": -0.58, "hydrogen_bonds_accepted": 0, "angle_from_the_leaving_atom": 107}, {"atoms": "Si2–O4", "group": "O(Si)", "length_ang": 1.606, "bond_order": 0.75, "charge": -1.02, "hydrogen_bonds_accepted": 0, "angle_from_the_leaving_atom": 113}], "highest_filled_eV": -11.228, "lowest_empty_eV": 0.647}, "etchant_with_its_waters": {"molecules": "2 HF + 3 H₂O", "highest_filled_eV": -11.835}}, "mechanism": "associative: the centre takes a new group, and the bond breaks afterwards", "lowest_path_found": [{"point": "the reactants' complex", "molecules": "Si₃H₇O₃F + 2 HF + 3 H₂O", "free_energy_at_25_C_kJ_per_mol": {"ωB97M-V": 23.2, "PBE0-D3(BJ)": 25.5, "r²SCAN-D4": 21.4, "LC-ωPBE-D3(BJ)": 27.1, "ωB97M-V in C-PCM": 28.7}, "energy_without_thermal_terms_by_ωB97M-V_kJ_per_mol": -42.2, "centre": "Si2", "centre's_charge": 2.01, "centre's_neighbours": [{"atoms": "Si2–O6", "group": "O(Si), which leaves", "length_ang": 1.605, "bond_order": 0.75, "charge": -1.01, "hydrogen_bonds_accepted": 0}, {"atoms": "Si2–O1", "group": "OH", "length_ang": 1.624, "bond_order": 0.75, "charge": -0.9, "hydrogen_bonds_accepted": 1, "angle_from_the_leaving_atom": 113}, {"atoms": "Si2–F3", "group": "F", "length_ang": 1.611, "bond_order": 0.62, "charge": -0.59, "hydrogen_bonds_accepted": 0, "angle_from_the_leaving_atom": 106}, {"atoms": "Si2–O4", "group": "O(Si)", "length_ang": 1.604, "bond_order": 0.76, "charge": -1.01, "hydrogen_bonds_accepted": 0, "angle_from_the_leaving_atom": 115}]}, {"point": "saddle 1", "what": "Between the two ends of its descents, Si2–F9 forms.", "unstable_mode_per_cm": "148i", "that_mode_mostly_changes": ["Si2–F9"], "free_energy_at_25_C_kJ_per_mol": {"ωB97M-V": 47.6, "PBE0-D3(BJ)": 54.0, "r²SCAN-D4": 43.8, "LC-ωPBE-D3(BJ)": 53.8, "ωB97M-V in C-PCM": 61.4}, "energy_without_thermal_terms_by_ωB97M-V_kJ_per_mol": -27.8, "centre": "Si2", "centre's_charge": 1.97, "centre's_neighbours": [{"atoms": "Si2–O6", "group": "O(Si), which leaves", "length_ang": 1.634, "bond_order": 0.71, "charge": -1.0, "hydrogen_bonds_accepted": 1}, {"atoms": "Si2–O1", "group": "OH", "length_ang": 1.654, "bond_order": 0.71, "charge": -0.86, "hydrogen_bonds_accepted": 1, "angle_from_the_leaving_atom": 117}, {"atoms": "Si2–F3", "group": "F", "length_ang": 1.633, "bond_order": 0.58, "charge": -0.61, "hydrogen_bonds_accepted": 0, "angle_from_the_leaving_atom": 98}, {"atoms": "Si2–O4", "group": "O(Si)", "length_ang": 1.616, "bond_order": 0.75, "charge": -1.01, "hydrogen_bonds_accepted": 0, "angle_from_the_leaving_atom": 118}, {"atoms": "Si2–F9", "group": "F", "length_ang": 2.241, "bond_order": 0.18, "charge": -0.61, "hydrogen_bonds_accepted": 1, "angle_from_the_leaving_atom": 82}]}, {"point": "intermediate 1", "what": "an adduct", "molecules": "Si₃H₇O₃F₂⁻ + HF + H₃O⁺ + 2 H₂O", "free_energy_at_25_C_kJ_per_mol": {"ωB97M-V": 29.4, "PBE0-D3(BJ)": 34.2, "r²SCAN-D4": 21.8, "LC-ωPBE-D3(BJ)": 34.5, "ωB97M-V in C-PCM": 41.8}, "energy_without_thermal_terms_by_ωB97M-V_kJ_per_mol": -47.4, "centre": "Si2", "centre's_charge": 1.94, "centre's_neighbours": [{"atoms": "Si2–O6", "group": "O(Si), which leaves", "length_ang": 1.672, "bond_order": 0.66, "charge": -1.01, "hydrogen_bonds_accepted": 1}, {"atoms": "Si2–O1", "group": "OH", "length_ang": 1.692, "bond_order": 0.66, "charge": -0.85, "hydrogen_bonds_accepted": 1, "angle_from_the_leaving_atom": 118}, {"atoms": "Si2–F3", "group": "F", "length_ang": 1.727, "bond_order": 0.48, "charge": -0.63, "hydrogen_bonds_accepted": 0, "angle_from_the_leaving_atom": 92}, {"atoms": "Si2–O4", "group": "O(Si)", "length_ang": 1.654, "bond_order": 0.7, "charge": -1.02, "hydrogen_bonds_accepted": 0, "angle_from_the_leaving_atom": 120}, {"atoms": "Si2–F9", "group": "F", "length_ang": 1.722, "bond_order": 0.47, "charge": -0.61, "hydrogen_bonds_accepted": 1, "angle_from_the_leaving_atom": 89}]}, {"point": "saddle 2", "what": "Between the two ends of its descents, H13 moves from F9 to O10, H25 moves from O11 to F9 and H27 moves from O10 to O6.", "unstable_mode_per_cm": "439i", "that_mode_mostly_changes": ["O10–H27", "O6–H27"], "free_energy_at_25_C_kJ_per_mol": {"ωB97M-V": 40.6, "PBE0-D3(BJ)": 39.6, "r²SCAN-D4": 30.7, "LC-ωPBE-D3(BJ)": 38.8, "ωB97M-V in C-PCM": 47.9}, "energy_without_thermal_terms_by_ωB97M-V_kJ_per_mol": -23.8, "centre": "Si2", "centre's_charge": 1.98, "centre's_neighbours": [{"atoms": "Si2–O6", "group": "OH(Si), which leaves", "length_ang": 1.822, "bond_order": 0.45, "charge": -0.9, "hydrogen_bonds_accepted": 0}, {"atoms": "Si2–O1", "group": "OH", "length_ang": 1.67, "bond_order": 0.69, "charge": -0.86, "hydrogen_bonds_accepted": 1, "angle_from_the_leaving_atom": 88}, {"atoms": "Si2–F3", "group": "F", "length_ang": 1.632, "bond_order": 0.6, "charge": -0.59, "hydrogen_bonds_accepted": 0, "angle_from_the_leaving_atom": 89}, {"atoms": "Si2–O4", "group": "O(Si)", "length_ang": 1.65, "bond_order": 0.68, "charge": -1.01, "hydrogen_bonds_accepted": 0, "angle_from_the_leaving_atom": 87}, {"atoms": "Si2–F8", "group": "F", "length_ang": 1.695, "bond_order": 0.53, "charge": -0.63, "hydrogen_bonds_accepted": 0, "angle_from_the_leaving_atom": 179}], "other_changing_bonds": [{"atoms": "O6–H27", "length_ang": 1.169, "bond_order": 0.45}, {"atoms": "F9–H13", "length_ang": 1.498, "bond_order": 0.17}, {"atoms": "F9–H25", "length_ang": 1.244, "bond_order": 0.32}, {"atoms": "O10–H27", "length_ang": 1.247, "bond_order": 0.38}, {"atoms": "O11–H25", "length_ang": 1.12, "bond_order": 0.51}]}, {"point": "intermediate 2", "what": "an adduct", "molecules": "Si₃H₈O₃F₂ + HF + 3 H₂O", "free_energy_at_25_C_kJ_per_mol": {"ωB97M-V": 35.1, "PBE0-D3(BJ)": 38.7, "r²SCAN-D4": 32.4, "LC-ωPBE-D3(BJ)": 36.9, "ωB97M-V in C-PCM": 38.8}, "energy_without_thermal_terms_by_ωB97M-V_kJ_per_mol": -30.9, "centre": "Si2", "centre's_charge": 1.98, "centre's_neighbours": [{"atoms": "Si2–O6", "group": "OH(Si), which leaves", "length_ang": 1.866, "bond_order": 0.41, "charge": -0.85, "hydrogen_bonds_accepted": 0}, {"atoms": "Si2–O1", "group": "OH", "length_ang": 1.66, "bond_order": 0.7, "charge": -0.87, "hydrogen_bonds_accepted": 1, "angle_from_the_leaving_atom": 87}, {"atoms": "Si2–F3", "group": "F", "length_ang": 1.627, "bond_order": 0.61, "charge": -0.59, "hydrogen_bonds_accepted": 0, "angle_from_the_leaving_atom": 88}, {"atoms": "Si2–O4", "group": "O(Si)", "length_ang": 1.645, "bond_order": 0.68, "charge": -1.01, "hydrogen_bonds_accepted": 0, "angle_from_the_leaving_atom": 86}, {"atoms": "Si2–F8", "group": "F", "length_ang": 1.684, "bond_order": 0.54, "charge": -0.62, "hydrogen_bonds_accepted": 0, "angle_from_the_leaving_atom": 179}], "imaginary_modes_counted_as_real_per_cm": ["20i"]}, {"point": "saddle 3", "what": "Between the two ends of its descents, Si2–O6 breaks.", "unstable_mode_per_cm": "156i", "that_mode_mostly_changes": ["Si2–O6"], "free_energy_at_25_C_kJ_per_mol": {"ωB97M-V": 42.5, "PBE0-D3(BJ)": 51.2, "r²SCAN-D4": 43.3, "LC-ωPBE-D3(BJ)": 52.1, "ωB97M-V in C-PCM": 43.5}, "energy_without_thermal_terms_by_ωB97M-V_kJ_per_mol": -27.6, "centre": "Si2", "centre's_charge": 2.0, "centre's_neighbours": [{"atoms": "Si2–O6", "group": "OH(Si), which leaves", "length_ang": 2.265, "bond_order": 0.21, "charge": -0.87, "hydrogen_bonds_accepted": 0}, {"atoms": "Si2–O1", "group": "OH", "length_ang": 1.621, "bond_order": 0.78, "charge": -0.89, "hydrogen_bonds_accepted": 1, "angle_from_the_leaving_atom": 85}, {"atoms": "Si2–F3", "group": "F", "length_ang": 1.609, "bond_order": 0.63, "charge": -0.58, "hydrogen_bonds_accepted": 0, "angle_from_the_leaving_atom": 80}, {"atoms": "Si2–O4", "group": "O(Si)", "length_ang": 1.619, "bond_order": 0.72, "charge": -1.01, "hydrogen_bonds_accepted": 0, "angle_from_the_leaving_atom": 80}, {"atoms": "Si2–F9", "group": "F", "length_ang": 1.639, "bond_order": 0.58, "charge": -0.61, "hydrogen_bonds_accepted": 0, "angle_from_the_leaving_atom": 176}]}, {"point": "the products' complex", "molecules": "Si₂H₄O₂F₃⁻ + SiH₄O + H₃O⁺ + 2 H₂O", "free_energy_at_25_C_kJ_per_mol": {"ωB97M-V": 11.2, "PBE0-D3(BJ)": 18.0, "r²SCAN-D4": 6.5, "LC-ωPBE-D3(BJ)": 19.1, "ωB97M-V in C-PCM": 25.8}, "energy_without_thermal_terms_by_ωB97M-V_kJ_per_mol": -72.1, "centre": "Si2", "centre's_charge": 2.0, "centre's_neighbours": [{"atoms": "Si2–O6", "group": "OH(Si), which leaves", "length_ang": 3.583, "bond_order": 0, "charge": -0.89, "hydrogen_bonds_accepted": 1}, {"atoms": "Si2–O1", "group": "OH", "length_ang": 1.681, "bond_order": 0.67, "charge": -0.86, "hydrogen_bonds_accepted": 1}, {"atoms": "Si2–F3", "group": "F", "length_ang": 1.633, "bond_order": 0.61, "charge": -0.59, "hydrogen_bonds_accepted": 0}, {"atoms": "Si2–O4", "group": "O(Si)", "length_ang": 1.667, "bond_order": 0.66, "charge": -1.01, "hydrogen_bonds_accepted": 1}, {"atoms": "Si2–F8", "group": "F", "length_ang": 1.696, "bond_order": 0.51, "charge": -0.63, "hydrogen_bonds_accepted": 0}, {"atoms": "Si2–F9", "group": "F", "length_ang": 1.719, "bond_order": 0.48, "charge": -0.61, "hydrogen_bonds_accepted": 1}]}], "barrier": {"at_25_C_kJ_per_mol": {"ωB97M-V": 47.6, "PBE0-D3(BJ)": 54.0, "r²SCAN-D4": 43.8, "LC-ωPBE-D3(BJ)": 53.8, "ωB97M-V in C-PCM": 61.4}, "range_over_the_methods_kJ_per_mol": 17.6, "that_range_as_percent_of_ωB97M-V's_barrier": 37, "by_ωB97M-V_it_runs": "from the separate reactants to saddle 1", "its_parts_by_ωB97M-V_kJ_per_mol": {"energy_in_a_vacuum": -12.4, "the_continuum": -15.4, "zero_point_energy": 14.0, "thermal_enthalpy": -3.5, "minus_T_times_entropy": 64.9}, "the_same_rise_by_the_structures'_B3LYP-D4_kJ_per_mol": 55.9}, "rates": [{"celsius": 25, "barrier_by_ωB97M-V_kJ_per_mol": 47.6, "log10_of_the_rate_per_second_with_1_mol_per_L_of_etchant_with_its_parts_together": {"ωB97M-V": 4.5, "PBE0-D3(BJ)": 3.3, "r²SCAN-D4": 5.1, "LC-ωPBE-D3(BJ)": 3.4, "ωB97M-V in C-PCM": 2.0}}, {"celsius": 80, "barrier_by_ωB97M-V_kJ_per_mol": 59.2, "log10_of_the_rate_per_second_with_1_mol_per_L_of_etchant_with_its_parts_together": {"ωB97M-V": 4.1, "PBE0-D3(BJ)": 3.1, "r²SCAN-D4": 4.7, "LC-ωPBE-D3(BJ)": 3.2, "ωB97M-V in C-PCM": 2.1}}], "another_path": {"mechanism": "associative: the centre takes a new group, and the bond breaks afterwards", "points": ["the reactants' complex", {"point": "saddle 4", "what": "Between the two ends of its descents, Si2–F9 forms, H20 moves from F8 to O11, H21 moves from F9 to O10, H22 moves from O10 to F8 and H24 moves from O11 to O1.", "unstable_mode_per_cm": "208i", "that_mode_mostly_changes": ["Si2–F9", "F9–H21", "O10–H21"], "free_energy_at_25_C_kJ_per_mol": {"ωB97M-V": 48.1, "PBE0-D3(BJ)": 53.2, "r²SCAN-D4": 40.9, "LC-ωPBE-D3(BJ)": 51.8, "ωB97M-V in C-PCM": 61.8}, "energy_without_thermal_terms_by_ωB97M-V_kJ_per_mol": -15.4, "centre": "Si2", "centre's_charge": 1.96, "centre's_neighbours": [{"atoms": "Si2–O6", "group": "O(Si), which leaves", "length_ang": 1.63, "bond_order": 0.73, "charge": -1.01, "hydrogen_bonds_accepted": 0}, {"atoms": "Si2–O1", "group": "OH", "length_ang": 1.645, "bond_order": 0.72, "charge": -0.88, "hydrogen_bonds_accepted": 1, "angle_from_the_leaving_atom": 119}, {"atoms": "Si2–F3", "group": "F", "length_ang": 1.651, "bond_order": 0.56, "charge": -0.62, "hydrogen_bonds_accepted": 0, "angle_from_the_leaving_atom": 97}, {"atoms": "Si2–O4", "group": "O(Si)", "length_ang": 1.63, "bond_order": 0.72, "charge": -1.01, "hydrogen_bonds_accepted": 0, "angle_from_the_leaving_atom": 118}, {"atoms": "Si2–F9", "group": "F", "length_ang": 2.148, "bond_order": 0.21, "charge": -0.58, "hydrogen_bonds_accepted": 1, "angle_from_the_leaving_atom": 83}], "other_changing_bonds": [{"atoms": "F8–H20", "length_ang": 1.101, "bond_order": 0.45}, {"atoms": "F9–H21", "length_ang": 1.253, "bond_order": 0.31}, {"atoms": "O10–H21", "length_ang": 1.112, "bond_order": 0.52}, {"atoms": "O11–H20", "length_ang": 1.256, "bond_order": 0.38}]}, {"point": "intermediate 3", "what": "an adduct", "molecules": "Si₃H₈O₃F₂ + HF + 3 H₂O", "free_energy_at_25_C_kJ_per_mol": {"ωB97M-V": 25.6, "PBE0-D3(BJ)": 31.6, "r²SCAN-D4": 22.5, "LC-ωPBE-D3(BJ)": 31.8, "ωB97M-V in C-PCM": 30.9}, "energy_without_thermal_terms_by_ωB97M-V_kJ_per_mol": -47.8, "centre": "Si2", "centre's_charge": 1.97, "centre's_neighbours": [{"atoms": "Si2–O6", "group": "O(Si), which leaves", "length_ang": 1.64, "bond_order": 0.71, "charge": -1.02, "hydrogen_bonds_accepted": 0}, {"atoms": "Si2–O1", "group": "OH₂", "length_ang": 1.857, "bond_order": 0.43, "charge": -0.71, "hydrogen_bonds_accepted": 0, "angle_from_the_leaving_atom": 87}, {"atoms": "Si2–F3", "group": "F", "length_ang": 1.63, "bond_order": 0.61, "charge": -0.59, "hydrogen_bonds_accepted": 0, "angle_from_the_leaving_atom": 123}, {"atoms": "Si2–O4", "group": "O(Si)", "length_ang": 1.661, "bond_order": 0.67, "charge": -1.01, "hydrogen_bonds_accepted": 1, "angle_from_the_leaving_atom": 120}, {"atoms": "Si2–F9", "group": "F", "length_ang": 1.697, "bond_order": 0.52, "charge": -0.61, "hydrogen_bonds_accepted": 0, "angle_from_the_leaving_atom": 94}], "imaginary_modes_counted_as_real_per_cm": ["6i"]}, {"point": "saddle 5", "what": "Between the two ends of its descents, H22 moves from O1 to O10 and H25 moves from F8 to O11.", "unstable_mode_per_cm": "97i", "that_mode_mostly_changes": ["F8–H25", "O11–H25", "O1–H22"], "free_energy_at_25_C_kJ_per_mol": {"ωB97M-V": 46.7, "PBE0-D3(BJ)": 46.9, "r²SCAN-D4": 34.7, "LC-ωPBE-D3(BJ)": 45.7, "ωB97M-V in C-PCM": 57.3}, "energy_without_thermal_terms_by_ωB97M-V_kJ_per_mol": -18.7, "centre": "Si2", "centre's_charge": 1.96, "centre's_neighbours": [{"atoms": "Si2–O6", "group": "O(Si), which leaves", "length_ang": 1.757, "bond_order": 0.53, "charge": -0.99, "hydrogen_bonds_accepted": 1}, {"atoms": "Si2–O1", "group": "OH", "length_ang": 1.683, "bond_order": 0.66, "charge": -0.83, "hydrogen_bonds_accepted": 1, "angle_from_the_leaving_atom": 90}, {"atoms": "Si2–F3", "group": "F", "length_ang": 1.642, "bond_order": 0.59, "charge": -0.6, "hydrogen_bonds_accepted": 0, "angle_from_the_leaving_atom": 90}, {"atoms": "Si2–O4", "group": "O(Si)", "length_ang": 1.661, "bond_order": 0.67, "charge": -1.02, "hydrogen_bonds_accepted": 0, "angle_from_the_leaving_atom": 91}, {"atoms": "Si2–F9", "group": "F", "length_ang": 1.715, "bond_order": 0.51, "charge": -0.64, "hydrogen_bonds_accepted": 0, "angle_from_the_leaving_atom": 178}], "other_changing_bonds": [{"atoms": "O1–H22", "length_ang": 1.361, "bond_order": 0.28}, {"atoms": "F8–H25", "length_ang": 1.196, "bond_order": 0.36}, {"atoms": "O10–H22", "length_ang": 1.09, "bond_order": 0.55}, {"atoms": "O11–H25", "length_ang": 1.155, "bond_order": 0.47}]}, "intermediate 1", "saddle 2", "intermediate 2", "saddle 3", "the products' complex"], "barrier_at_25_C_kJ_per_mol": {"ωB97M-V": 48.1, "PBE0-D3(BJ)": 53.2, "r²SCAN-D4": 43.3, "LC-ωPBE-D3(BJ)": 52.1, "ωB97M-V in C-PCM": 61.8}}, "net_reaction": {"about": "That bond's reaction with the neutral reagent, between separate molecules in the continuum with no explicit water, each at 1 mol/L but for water, which is pure. Against eight measured equilibria, ωB97M-V's net reactions are 28 kJ/mol (109%) too favourable for the four in which HF replaces a borate's OH, and 6 (47%) off on average for the rest. Against the NBS tables (Wagman et al., J. Phys. Chem. Ref. Data 11, Suppl. 2, 1982), ωB97M-V in SMD hydrates a lone HF 14 kJ/mol (43%) too weakly, and a water 4 kJ/mol (16%) too strongly, which by itself makes the side with HF too high.", "smiles": "F + O[Si](F)(O[SiH3])O[SiH3] >> O[SiH3] + O[Si](F)(F)O[SiH3]", "free_energy_at_25_C_kJ_per_mol": {"ωB97M-V": -22.4, "PBE0-D3(BJ)": -20.1, "r²SCAN-D4": -25.7, "LC-ωPBE-D3(BJ)": -18.1, "CCSD(T)": -21.5, "ωB97M-V in C-PCM": -19.5}, "energy_without_thermal_terms_by_ωB97M-V_kJ_per_mol": -17.9}, "other_saddles_or_held_points": {"about": "These are the structures' own B3LYP-D4 energies, with no thermal terms, above the reactants' complex. None is on the paths above.", "list": [{"between": ["an adduct", "an adduct"], "is_a_saddle": true, "energy_kJ_per_mol": 17.0, "changing_bonds_ang": ["O–H 1.21", "O–H 1.21"]}, {"between": ["the products' complex", "an adduct"], "is_a_saddle": true, "energy_kJ_per_mol": 27.9, "changing_bonds_ang": ["Si–O 3.09"]}, {"between": ["the products' complex", "intermediate 1"], "is_a_saddle": true, "energy_kJ_per_mol": 35.6, "changing_bonds_ang": ["Si–O 2.30", "F–H 1.48"]}, {"between": ["intermediate 3", "an adduct"], "is_a_saddle": true, "energy_kJ_per_mol": 46.8, "changing_bonds_ang": ["Si–F 2.16", "F–H 1.11", "O–H 1.25"]}]}, "starts_in_the_search": 9641, "series": ["Si(OSiH₃)–OSiH₃, with OH or F on the centre, in which what changes is the number of F groups on the centre", "Si(OSiH₃)(OH)F–OSiH₃ with each etchant"], "structures_ang": {"the separate cluster": ["O -0.036 1.935 1.683", "Si -0.696 0.693 0.876", "F -2.232 0.541 1.327", "O 0.033 -0.699 1.204", "Si 0.593 -2.206 0.819", "O -0.705 1.048 -0.687", "Si 0.006 1.162 -2.175", "H 0.151 1.854 2.631", "H -0.295 -3.216 1.436", "H 1.966 -2.336 1.355", "H 0.599 -2.362 -0.654", "H 0.377 2.574 -2.418", "H -0.974 0.709 -3.186", "H 1.213 0.304 -2.208"], "the reactants' complex": ["O 0.041 -0.888 1.315", "Si -1.512 -0.519 1.022", "F -2.405 -1.314 2.102", "O -1.791 1.033 1.310", "Si -1.635 2.642 0.972", "O -2.012 -1.036 -0.413", "Si -2.135 -0.942 -2.057", "F 3.679 0.749 0.374", "F 0.006 1.161 -1.210", "O 1.980 -0.221 -1.538", "O 1.952 0.892 2.049", "O 1.220 -2.603 -0.356", "H 0.486 -1.573 0.745", "H -0.220 3.054 1.115", "H -2.460 3.366 1.967", "H -2.134 2.934 -0.389", "H -2.588 0.406 -2.464", "H -0.838 -1.275 -2.684", "H -3.148 -1.945 -2.463", "H 2.951 0.826 1.094", "H 0.827 0.586 -1.339", "H 2.678 0.117 -0.937", "H 1.762 -1.119 -1.195", "H 1.227 0.264 1.797", "H 1.550 1.776 2.033", "H 0.610 -3.178 -0.846", "H 1.907 -3.191 -0.004"], "saddle 1": ["O -0.238 -1.352 -1.264", "Si 0.979 -1.108 -0.170", "F 0.937 -2.610 0.472", "O 2.507 -1.055 -0.693", "Si 3.544 -0.093 -1.554", "O 0.601 -0.265 1.178", "Si 0.761 1.298 1.725", "F -0.927 2.185 -1.710", "F 0.931 0.929 -1.101", "O -3.109 1.252 -0.424", "O -1.793 -1.469 2.299", "O -2.660 -1.214 -0.105", "H -0.317 -0.666 -1.945", "H 3.798 1.184 -0.853", "H 4.813 -0.856 -1.639", "H 3.036 0.149 -2.922", "H 2.098 1.837 1.398", "H -0.310 2.161 1.186", "H 0.612 1.210 3.197", "H -3.159 1.708 0.431", "H -0.093 1.632 -1.439", "H -2.319 1.633 -0.876", "H -2.870 -0.194 -0.218", "H -1.732 -2.383 2.621", "H -0.870 -1.184 2.146", "H -2.405 -1.360 0.880", "H -1.814 -1.368 -0.618"], "intermediate 1": ["O -0.202 1.445 0.246", "Si 0.836 0.127 0.026", "F 1.939 0.805 1.168", "O 1.999 0.107 -1.151", "Si 3.596 0.510 -1.223", "O 0.593 -1.218 0.988", "Si 1.424 -1.811 2.294", "F -3.780 1.183 -1.664", "F -0.317 -0.491 -1.095", "O -2.681 0.890 0.658", "O -2.237 -1.581 1.107", "O -1.812 0.705 -2.916", "H 0.128 2.106 0.874", "H 4.050 0.212 -2.602", "H 3.800 1.953 -0.949", "H 4.396 -0.292 -0.267", "H 2.863 -1.958 1.979", "H 0.842 -3.144 2.582", "H 1.254 -0.943 3.483", "H -3.182 0.998 -0.204", "H -1.190 0.282 -2.273", "H -1.716 1.190 0.482", "H -2.607 -0.122 0.866", "H -2.445 -1.869 2.010", "H -1.255 -1.597 1.046", "H -2.920 0.993 -2.248", "H -1.376 1.520 -3.214"], "saddle 2": ["O 1.373 -0.948 0.769", "Si 0.931 0.503 1.467", "F 2.036 1.704 1.458", "O -0.600 0.812 1.998", "Si -1.460 0.708 3.404", "O 0.383 1.059 -0.179", "Si -1.197 1.456 -0.595", "F 1.460 0.004 2.998", "F 1.711 -0.790 -3.257", "O 2.109 1.255 -1.858", "O 0.767 -2.086 -1.521", "O -1.839 -2.321 -1.831", "H 1.982 0.472 -2.495", "H -1.485 -0.689 3.900", "H -2.839 1.148 3.091", "H -0.878 1.594 4.439", "H -1.655 2.668 0.114", "H -2.110 0.320 -0.354", "H -1.125 1.734 -2.049", "H 1.999 2.069 -2.376", "H -2.137 -3.229 -1.657", "H 1.784 -1.585 1.374", "H -0.232 -2.154 -1.616", "H 0.968 -1.628 -0.650", "H 1.197 -1.480 -2.359", "H -2.352 -1.769 -1.219", "H 1.211 1.173 -0.998"], "intermediate 2": ["O 1.451 -0.912 0.788", "Si 0.976 0.502 1.517", "F 2.041 1.732 1.511", "O -0.576 0.790 1.982", "Si -1.505 0.669 3.344", "O 0.424 1.080 -0.170", "Si -1.170 1.469 -0.601", "F 1.473 0.011 3.048", "F 1.603 -0.846 -3.339", "O 2.205 1.299 -1.909", "O 0.732 -2.090 -1.531", "O -1.941 -2.376 -1.710", "H 2.040 0.561 -2.549", "H -1.525 -0.729 3.834", "H -2.873 1.085 2.960", "H -0.986 1.564 4.404", "H -1.627 2.669 0.125", "H -2.058 0.315 -0.370", "H -1.074 1.757 -2.050", "H 2.120 2.121 -2.417", "H -2.221 -3.277 -1.483", "H 1.862 -1.560 1.381", "H -0.259 -2.170 -1.566", "H 0.959 -1.631 -0.680", "H 1.184 -1.420 -2.518", "H -2.429 -1.804 -1.096", "H 1.172 1.189 -0.906"], "saddle 3": ["O -0.884 0.345 -1.043", "Si -1.392 0.226 0.491", "F -1.502 -1.262 1.091", "O -1.132 1.412 1.563", "Si -1.861 2.675 2.348", "O 0.784 -0.152 0.993", "Si 1.739 0.957 1.795", "F -0.033 -3.436 -1.754", "F -2.995 0.430 0.213", "O -1.561 -1.779 -2.624", "O 1.924 -1.958 -0.577", "O 1.616 0.450 -1.910", "H 0.082 0.418 -1.302", "H -0.804 3.379 3.105", "H -2.479 3.589 1.360", "H -2.895 2.156 3.272", "H 1.657 2.285 1.147", "H 1.312 1.055 3.208", "H 3.134 0.459 1.727", "H -1.402 -1.593 -3.564", "H 1.229 -0.884 0.477", "H -1.370 -0.937 -2.141", "H -0.676 -2.742 -2.142", "H 2.679 -2.488 -0.281", "H 1.275 -2.585 -0.967", "H 1.931 -0.429 -1.606", "H 1.624 0.407 -2.879"], "the products' complex": ["O -2.009 0.033 0.098", "Si -1.267 1.064 -1.003", "F -2.142 1.940 -2.067", "O 0.396 1.166 -1.044", "Si 1.570 0.507 -2.020", "O 1.217 1.318 1.568", "Si 0.306 2.049 2.753", "F -1.338 2.346 0.105", "F -1.255 -0.227 -2.138", "O -0.623 -2.894 -1.825", "O 1.513 -1.410 1.501", "O -0.748 -2.186 0.641", "H 1.472 -0.423 1.556", "H 2.842 1.148 -1.618", "H 1.670 -0.955 -1.814", "H 1.285 0.802 -3.443", "H 1.069 1.838 4.005", "H 0.151 3.500 2.496", "H -1.029 1.415 2.881", "H -1.340 -3.491 -2.091", "H -0.653 -2.585 -0.298", "H -2.258 0.462 0.932", "H -0.893 -2.005 -2.139", "H 0.930 1.421 0.630", "H 2.225 -1.605 0.871", "H -1.282 -1.337 0.492", "H 0.192 -1.892 0.973"], "saddle 4": ["O 0.388 -1.003 0.686", "Si -1.196 -0.611 0.470", "F -1.862 -1.775 1.434", "O -1.768 0.689 1.269", "Si -1.623 2.333 1.261", "O -1.940 -1.044 -0.913", "Si -2.140 -0.513 -2.463", "F 3.548 1.054 -0.427", "F -0.319 0.903 -0.777", "O 1.646 0.712 -2.079", "O 2.240 0.689 1.498", "O 1.043 -3.243 1.990", "H 0.572 -1.851 1.177", "H -0.212 2.749 1.446", "H -2.416 2.815 2.419", "H -2.179 2.927 0.025", "H -2.696 0.859 -2.496", "H -0.867 -0.566 -3.219", "H -3.108 -1.441 -3.094", "H 2.959 0.906 0.491", "H 0.727 0.779 -1.457", "H 2.451 0.827 -1.479", "H 1.694 -0.178 -2.470", "H 1.505 0.068 1.204", "H 1.803 1.516 1.764", "H 1.472 -3.876 1.392", "H 0.278 -3.724 2.346"], "intermediate 3": ["O -1.254 -0.987 -0.546", "Si 0.522 -1.493 -0.351", "F 0.303 -2.332 -1.731", "O 1.019 0.083 -0.515", "Si 2.534 0.713 -0.818", "O 0.100 -2.075 1.123", "Si 0.884 -2.769 2.402", "F -1.926 0.423 -2.658", "F 2.112 -2.078 -0.244", "O -0.626 2.159 0.455", "O -1.775 2.681 -1.897", "O -2.385 0.296 1.403", "H -0.015 1.447 0.163", "H 3.435 0.502 0.337", "H 3.110 0.108 -2.040", "H 2.325 2.164 -1.025", "H -0.117 -2.922 3.483", "H 1.418 -4.100 2.029", "H 1.989 -1.899 2.869", "H -0.079 2.810 0.921", "H -1.818 1.096 1.302", "H -1.709 -0.542 0.246", "H -1.187 3.212 -2.460", "H -1.503 -0.482 -1.364", "H -1.854 1.425 -2.356", "H -2.178 -0.060 2.282", "H -1.325 2.618 -1.008"], "saddle 5": ["O 0.113 1.154 -0.314", "Si -0.670 0.333 0.928", "F -2.312 0.347 0.958", "O 0.178 -0.470 2.109", "Si 0.891 -0.086 3.543", "O -0.714 -1.119 -0.060", "Si 0.159 -2.507 0.144", "F -0.791 -0.447 -3.813", "F -0.684 1.771 1.861", "O 1.085 0.379 -2.424", "O -2.286 -0.992 -2.085", "O 0.786 3.740 -0.102", "H 0.345 2.113 -0.175", "H 1.896 0.991 3.371", "H 1.572 -1.312 4.024", "H -0.116 0.335 4.548", "H -0.114 -3.337 -1.057", "H 1.616 -2.239 0.210", "H -0.260 -3.271 1.343", "H 0.336 0.019 -3.034", "H -1.696 -1.074 -1.251", "H 0.649 0.680 -1.471", "H 1.717 -0.344 -2.267", "H -2.704 -1.857 -2.231", "H -1.580 -0.749 -2.967", "H 1.600 3.928 -0.596", "H 0.984 4.013 0.809"]}, "run_times": ["search by a learned potential (OrbMol-v2) plus a model of solvation (27 atoms): 800 s on 32 vCPUs (AMD EPYC).", "convergence of saddles, with the descents to their ends, by B3LYP-D4 in C-PCM water, in PySCF, 9 runs (27 atoms): 324 to 879 s each on 8 vCPUs (AMD EPYC, Intel Xeon).", "relaxation of the lowest candidates by B3LYP-D4 in C-PCM water, in PySCF, 8 runs (27 atoms): 64 to 648 s each on 8 vCPUs (AMD EPYC, Intel Xeon).", "vibrations by B3LYP-D4 in C-PCM water, in PySCF, 11 runs (27 atoms): 489 to 821 s each on 32 vCPUs (AMD EPYC, Intel Xeon).", "def2-TZVPD single points in PySCF, in four functionals in SMD water, and in ωB97M-V also in C-PCM and a vacuum, 21 runs (2 to 27 atoms): 11 to 1,491 s each on 4 vCPUs (AMD EPYC, Intel Xeon).", "search by a learned potential (OrbMol-v2) plus a model of solvation, 2 runs (13 to 14 atoms): 109 to 159 s each on 16 vCPUs (AMD EPYC).", "relaxation of the lowest candidates by B3LYP-D4 in C-PCM water, in PySCF, 5 runs (2 to 14 atoms): 12 to 327 s each on 4 vCPUs (AMD EPYC).", "vibrations by B3LYP-D4 in C-PCM water, in PySCF (14 atoms): 130 s on 16 vCPUs (AMD EPYC).", "vibrations by B3LYP-D4 in C-PCM water, in PySCF, 4 runs (2 to 13 atoms): 7 to 175 s each on 4 vCPUs (AMD EPYC, Intel Xeon).", "search by a learned potential (OrbMol-v2) plus a model of solvation, 3 runs (2 to 10 atoms): 11 to 237 s each on 4 vCPUs (AMD EPYC, Intel Xeon)."]}